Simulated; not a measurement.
{"formula": "Ca(OH)2", "space_group": "P-3m1", "property": "relaxed structure and ground state", "method": {"name": "r²SCAN", "program": "dft", "in_general": "The crystal is relaxed with density functional theory in a plane-wave PAW code, using r²SCAN, a meta-GGA functional, with spin. DFT starts from a learned potential's guess (PET-MAD or PET-OMat) where that lies near the starting structure, and from the starting structure too where the guess goes far. A few collinear magnetic orders are tried wherever a moment survives, and the relaxation keeps the starting symmetry unless such an order lowers it. All this is at 0 K, for perfectly ordered crystals, without zero-point energy, spin–orbit coupling, a Hubbard U or long-range dispersion forces."}, "values": {"volume_Å3_per_atom": 10.76, "density_g_per_cm3": 2.29, "formation_energy_eV_per_atom": -2.018, "cohesive_energy_eV_per_atom": 4.5, "band_gap_eV": 4.9, "least_direct_gap_eV": 4.9, "magnetic_order": "none"}, "structure": {"cell": {"a": 3.584, "c": 4.838}, "sites": [["Ca", "1a", 0, 0, 0], ["O", "2d", "1/3", "2/3", 0.2363], ["H", "2d", "1/3", "2/3", 0.4352]], "relaxed_in": "r²SCAN", "starting_structure": "a measured one from the Crystallography Open Database", "before_relaxation": {"space_group": "P-3m1", "cell": {"a": 3.589, "c": 4.911}, "sites": [["Ca", "1a", 0, 0, 0], ["O", "2d", "1/3", "2/3", 0.2341], ["H", "2d", "1/3", "2/3", 0.4285]]}}, "measured": ["Measured at an unlisted temperature: a = 3.589 Å and c = 4.911 Å (Acta Crystallographica B 49, 812, 1993; COD 1001769). The relaxed volume is 1.8% smaller. In the measured cell, the relaxed fractional coordinates put every atom within 0.04 Å of its measured place."], "notes_on_the_results": {"notes": ["Relaxed Ca(OH)₂: space group P-3m1, 5 atoms in the primitive cell, 10.76 Å³ per atom, 2.29 g/cm³", "Neighbours: Ca has 6 O at 2.36 Å [CaO₆ octahedron, angles 81 to 99°]. O has 1 H at 0.96 Å and 3 Ca at 2.36 Å. H has 1 O at 0.96 Å, and faces 3 O at 2.61 Å (O–H···O 128°). The shortest Ca–Ca distance is 3.58 Å.", "The strongest bonds, judged by their lengths, form layers, and the shortest contact between those is H–H at 2.16 Å. Between atoms other than H it is O–O at 3.28 Å.", "Formation energy: −2.018 eV per atom, from fcc Ca (space group Fm-3m), O₂ molecules and H₂ molecules.", "Cohesive energy: 4.50 eV per atom, from free atoms. The elements' own are Ca 2.08, O 2.84, H 2.34.", "Magnetism: no moments survive from a start with parallel spins.", "Band gap (r²SCAN): 4.90 eV, direct, at Γ."]}, "run_times": {"this_calculation": ["r²SCAN single point (5 atoms, 240 k-points, spin-polarised): 3 s on 4 vCPUs (Intel Xeon).", "r²SCAN relaxation, 2 runs (5 atoms): 4 s (864 k-points, 2 steps) and 7 s (240 k-points, 10 steps) on 4 vCPUs (Intel Xeon).", "r²SCAN single point with band energies, 2 runs (5 atoms, 240 k-points): 1 s (bands at 3 k-points) and 2 s (bands at 131 k-points) on 4 vCPUs (Intel Xeon).", "Together these used 68 vCPU-seconds."]}}